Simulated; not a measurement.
{"formula": "BaGa2O4", "space_group": "Cmc2_1", "property": "quasiparticle band gap", "method": {"name": "G₀W₀ from r²SCAN, without phonons or spin–orbit coupling, but for the values that name the coupling", "program": "dft", "known_error": "In our tests on 25 oxides such as SnO₂, CaO and LaAlO₃, G₀W₀ from r²SCAN missed 12 measured band gaps by 0.4 eV on average, either way, and lay 0.3 above 13 edges of absorption."}, "notes": ["For the gap with spin–orbit coupling, each band edge is moved as the coupling moves it in r²SCAN.", "Excitons absorb light below this gap: by some tens of meV in a covalent semiconductor, by up to several tenths of an eV in an oxide, and by 1 to 4 eV where molecular ions or separate groups, such as NO₂⁻ or VO₄³⁻, hold them.", "The DFT code gives the quasiparticle levels, and our own scripts extrapolate them in plane waves and k-points and interpolate them onto a denser mesh of k-points.", "Coordinates of k are in the reciprocal axes of the conventional cell."], "caution": "Some of these results are doubtful; see the notes after them.", "structure": {"cell": {"a": 8.51, "b": 18.835, "c": 5.337}, "sites": [["Ba", "4a", 0, 0.1195, 0], ["Ba", "4a", 0, 0.37, 0.4643], ["Ga", "8b", 0.2042, 0.2102, 0.4728], ["Ga", "8b", 0.216, 0.0442, 0.4935], ["O", "4a", 0, 0.0525, 0.4845], ["O", "4a", 0, 0.2205, 0.3655], ["O", "8b", 0.2101, 0.3732, 0.8515], ["O", "8b", 0.2116, 0.2107, 0.818], ["O", "8b", 0.2243, 0.4635, 0.324]], "relaxed_in": "r²SCAN", "starting_structure": "a guess, made by putting other elements into another crystal's structure, and relaxing or resizing it with learned potentials"}, "values": {"band_gap_eV": 5.77, "gap_type": "indirect, but nearly direct", "valence_top_at": "zone-boundary point k = (0.5, 0.5, 0)", "conduction_bottom_at": "Γ", "least_direct_gap_eV": 5.8, "least_direct_gap_at": "Γ", "numerical_error_eV": 0.08, "quasiparticle_weight_at_valence_top": 0.78, "quasiparticle_weight_at_conduction_bottom": 0.85, "gap_between_the_same_states_in_r²SCAN_eV": 3.85, "gap_between_the_same_states_with_bare_exchange_eV": 13.2, "band_gap_with_spin_orbit_eV": 5.76, "least_direct_gap_with_spin_orbit_eV": 5.79}, "ground_state": {"method": "r²SCAN", "program": "dft", "energy_above_hull_meV_per_atom": 0, "band_gap_eV": 3.85, "magnetic_order": "none"}, "notes_on_the_results": {"notes": ["Other k-points, in another valley or along a flat band, lie so near an edge in energy that whether the gap is direct is too close to tell. Taken at face value, the valence band is 0.02 eV lower at the zone-boundary point k = (0.5, 0.5, 0.5) than at the zone-boundary point k = (0.5, 0.5, 0).", "In r²SCAN the valence-band top is at Γ, where G₀W₀'s band is too near its own top to tell which is higher.", "On 24 k-points, with the screening and the empty bands cut off at 100 eV, G₀W₀'s gap is an unconverged 5.36 eV. Extrapolating the mesh, from 9 and 24 points, changes that by −0.01 eV. Extrapolating the basis, by runs with harder PAW files and cutoffs of up to 260 eV on a coarser mesh, and by a remainder that is fitted to higher cutoffs in small cells, changes it by +0.41 eV. The numerical error is about ±0.08 eV, mostly from the basis.", "Spin–orbit coupling changes r²SCAN's gap by under 0.02 eV."]}, "run_times": {"this_property": ["G₀W₀@r²SCAN quasiparticle energies with their ground state, 2 runs (28 atoms): 43 s (9 k-points, 1,091 bands, 100 eV screening cutoff) and 61 s (2 k-points, 2,210 bands, 165 eV screening cutoff) on 16 vCPUs (AMD EPYC).", "G₀W₀@r²SCAN quasiparticle energies with their ground state, 2 runs (28 atoms): 53 s (2 k-points, 4,223 bands, 260 eV screening cutoff) and 2.7 min (24 k-points, 1,091 bands, 100 eV screening cutoff) on 60 vCPUs.", "G₀W₀@r²SCAN quasiparticle energies with their ground state, 2 runs (28 atoms, 2 k-points): 34 s (1,091 bands, 100 eV screening cutoff) and 65 s (1,197 bands, 105 eV screening cutoff) on 4 vCPUs (AMD EPYC).", "r²SCAN single point with band energies (28 atoms, 24 k-points, bands at 8 k-points): 20 s on 4 vCPUs (AMD EPYC).", "r²SCAN+SOC single point with band energies (28 atoms, 24 k-points, with a search for the band edges over many further k-points): 45 s on 16 vCPUs (AMD EPYC).", "Together these used 4.4 vCPU-hours."]}}